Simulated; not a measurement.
{"step": "SiClN(CH3)2* → SiN(CH3)2* + Cl*", "face": "Ti₅Si₃(0001)", "about": "Part of a network of reactions for the thermal atomic layer deposition of Ti5Si3 on itself. The slab was cut from the crystal at rev-vdW-DF2's lattice (a = 7.444, c = 5.105 Å), and is 7.7 Å thick, with its lowest 53% of atoms held and Si and Ti outermost. In rev-vdW-DF2 it had the lowest surface energy of 13 endings of 3 low-index faces that aren't polar, each in its smallest cell, at chemical potentials midway between those of the film's equilibria with its two neighbouring solids. It's a magnet in rev-vdW-DF2, with up to 0.3 μB on an atom, and the learned potentials that proposed its structures take no spin. In rev-vdW-DF2's tests of this slab with Cl, CO and an adatom, a finer k-mesh than the energies' moved an energy of adsorption by up to 0.005 eV (0.2%), and more held layers by 0.08 eV (3.8%), where the percentages are of those energies' mean size. The moments lie in the slab's held underside, and the calculated crystal has none. They vary by a few μB a cell with the method and the k-mesh, at little cost in energy. r²SCAN+rVV10 would make the clean slab a stronger magnet, and 10 meV an atom lower than without spin, but that state isn't used.", "method": "Plane-wave PAW DFT in our DFT code. rev-vdW-DF2 made the structures and vibrations, from starts that learned potentials proposed, and r²SCAN+rVV10, optB88-vdW and RPBE are single points on those structures. optB88-vdW is close kin to rev-vdW-DF2, so their agreement shows little, and RPBE has no dispersion, so it binds large fragments too weakly. A star marks what is adsorbed. Each fragment is alone in its cell on a clean face, where a film that grows is crowded and rough. Energies are electronic, with no zero-point energy unless they say so. The slab is Ti54Si36, with its lowest 48 atoms held, in a cell of 1.44 nm² by 25 Å, with a dipole correction. Its k-mesh is 2×2 shifted for structures and 3×3 shifted for energies, which are extrapolated from a Gaussian smearing of 0.2 eV. Each energy had a search for lower electronic states. rev-vdW-DF2's also tested for a magnet, and the other methods have spin only where it found one. Wavenumbers are with the slab held still, so by the reduced mass the stretch of a bond to one of its atoms is too low, by up to about half where that atom is much the lighter. Reactants and products are each at their lowest found, and apart, from runs that aren't among those timed here. Atoms count as bonded within 1.22 times the sum of their covalent radii plus 0.1 Å, and hollows of different stacking aren't told apart.", "search": "The learned potential PET-MAD began 18 scans and 40 guesses with the bonds half made, and refined the lowest, which it also tried at 24 other places. Another learned potential climbed from 32 copies of the lowest tops. DFT tried 2 of the lowest paths, and a lower one may exist. Moves between sites and conformers are taken to be faster than the step. One calculator jumped between all these structures, which is the likely cause of any warning on its trajectory's energy.", "known_errors": ["Against 15 barriers of small molecules on Ru, Rh, Ir and NiAl, derived from measurements (three are those of functionals that match molecular beams, one of them RPBE), the mean absolute error was 0.41 eV (46% of the mean size) in rev-vdW-DF2, 0.50 (55%) in r²SCAN+rVV10, 0.35 (39%) in optB88-vdW and 0.16 (18%) in RPBE. On average rev-vdW-DF2 put the 7 from the gas 0.56 eV (77%) too low, the 5 splittings on the surface 0.29 eV (31%) too low and the 3 recombinations 0.28 eV (22%) too high. In rev-vdW-DF2, 29 differences between them of over 0.2 eV (0.87 on average) were 58% off, and 86% had the right sign. So rev-vdW-DF2 missed our pass mark (0.2 eV and 25%, with differences under 50% off and 85% right in sign). RPBE met it. Trends between faces are barely tested. No measured case had a halogen, a precursor or a large ligand, or was on Mo or a silicide.", "A random 162 steps were searched again on PET-MAD alone, about three times as hard and from another seed. In rev-vdW-DF2 its top was over 0.1 eV lower (about 14% of a typical barrier) in 24, and that much higher in 11. Only 10 of the lower ones were converged saddles that lead to the products, and those were at most 0.5 eV lower.", "As a test of the program alone, VASP made r²SCAN+rVV10 single points on the same structures for 1099 steps of smaller fragments without spin. Its barriers differed from our DFT code's by a mean 0.004 eV (0.6% of their mean size), and by at most 0.03."], "outcome": "The top is a saddle that was converged on DFT's forces, with a negative curvature along its mode. DFT relaxations from its two sides gave the structures before and after it. Those could stop at 0.05 eV/Å, so either may be a shelf and no true minimum.", "top_above_the_reactants_eV": {"rev-vdW-DF2": 1.21, "r²SCAN+rVV10": 1.37, "optB88-vdW": 1.18, "RPBE": 1.0, "range": "0.37 eV, 31% of their mean size (0.19 eV without RPBE)"}, "reaction_energy_eV": {"rev-vdW-DF2": -0.94, "r²SCAN+rVV10": -0.95, "optB88-vdW": -0.89, "RPBE": -0.78, "range": "0.17 eV, 19% of their mean size (0.06 eV without RPBE)", "signs": "agree"}, "rates": {"about": "By transition-state theory, at kT/h over the highest in free energy of the top and the two sides, with no tunnelling, diffusion or count of equivalent paths. Where two fragments meet, a constant is per site, and is to be multiplied by both coverages. The adsorbate's atoms vibrate harmonically on a rigid slab, with imaginary modes and those under 50 cm⁻¹ raised to that, which understates the entropy of what is loosely bound.", "°C": [200, 300, 400], "forward": {"rev-vdW-DF2_zero_point_change_to_the_top_eV": -0.02, "rev-vdW-DF2_prefactor_over_the_top_at_300_°C_per_s": "1.8e+13", "log10_rate_constant_per_s": {"rev-vdW-DF2": [0.6, 2.8, 4.4], "r²SCAN+rVV10": [-1.1, 1.4, 3.2], "optB88-vdW": [0.9, 3.1, 4.6], "RPBE": [2.8, 4.6, 5.9], "range": [3.9, 3.2, 2.7], "range_without_RPBE": [2.0, 1.7, 1.4]}}, "backward": {"rev-vdW-DF2_zero_point_change_to_the_top_eV": -0.02, "rev-vdW-DF2_prefactor_over_the_top_at_300_°C_per_s": "1.1e+13", "log10_rate_constant_per_s": {"rev-vdW-DF2": [-9.7, -5.7, -2.9], "r²SCAN+rVV10": [-11.5, -7.2, -4.2], "optB88-vdW": [-8.9, -5.1, -2.4], "RPBE": [-5.8, -2.5, -0.2], "range": [5.7, 4.7, 4.0], "range_without_RPBE": [2.6, 2.1, 1.8]}}}, "in_rev-vdW-DF2": {"apart": {"SiClN(CH3)2*": "N to 1 Ti; Si to 3 Ti; Cl to 1 Ti", "SiN(CH3)2*": "N to 1 Ti; Si to 1 Si and 3 Ti", "Cl*": "Cl to 3 Ti"}, "along_the_path": {"before": {"eV_against_the_top_on_the_structures_mesh": -1.22, "parting_Si10–Cl11_Å": 2.25, "bonded": "N to 1 Ti; Si to 3 Ti; Cl to 1 Ti"}, "top": {"eV_against_the_top_on_the_structures_mesh": 0.0, "parting_Si10–Cl11_Å": 5.13, "bonded": "N to 1 Ti; Si to 1 Si and 3 Ti; Cl to 1 Si"}, "after": {"eV_against_the_top_on_the_structures_mesh": -2.15, "parting_Si10–Cl11_Å": 7.01, "bonded": "N to 1 Ti; Si to 1 Si and 3 Ti; Cl to 3 Ti"}}, "at_the_top": {"bonds_to_the_slab_Å": {"N5–Ti(s)": [2.25], "Si10–Ti(s)": [2.39, 2.54, 2.99], "Si10–Si(s)": [2.72], "Cl11–Si(s)": [2.2]}, "own_bonds_Å": {"C1–N5": 1.49, "N5–C6": 1.49, "N5–Si10": 1.82}, "bader_charge_e": -1.34, "bader_charges_e": {"C1": 0.29, "N5": -1.41, "C6": 0.29, "Si10": 0.12, "Cl11": -0.74}, "work_function_eV": {"clean": 4.54, "with_it": 4.42}, "d_band_centre_of_the_bonded_atoms_when_clean_eV": 0.95, "moment_of_the_cell_μB": {"clean": 2.07, "with_it": 0.86}, "largest_move_of_a_slab_atom_Å": 0.33, "wavenumbers_cm-1": "55i 52 81 90 118 179 211 226 247 252 256 310 350 433 596 906 1002 1076 1095 1126 1206 1385 1412 1422 1429 1438 1448 2912 2914 2975 2979 3021 3030", "structure_Å": "C1 0.00 0.00 2.92; H2 -0.18 0.36 3.95; H3 0.43 -1.01 2.97; H4 -0.95 -0.06 2.38; N5 0.95 0.89 2.21; C6 2.21 0.93 3.00; H7 2.89 1.70 2.60; H8 2.00 1.15 4.06; H9 2.71 -0.05 2.93; Si10 0.32 2.50 1.64; Cl11 4.78 4.87 2.50; Ti(s) 1.06 0.74 -0.03; Ti(s) -0.64 3.73 -0.17; Ti(s) 2.40 3.55 -0.23; Si(s) -1.49 1.32 -0.01; Si(s) 4.83 4.93 0.30"}}, "doubts": ["Some of these results are doubtful; see the notes after them."], "notes_on_the_results": {"doubts": ["SiClN(CH3)2* has no spin in r²SCAN+rVV10, which would make the slab a stronger magnet. Its energy includes rev-vdW-DF2's change with spin less the clean slab's, of -0.01 eV.", "SiClN(CH3)2* had the program's warning on its electronic state: unconfirmed state.", "SiN(CH3)2* has no spin in r²SCAN+rVV10, which would make the slab a stronger magnet. Its energy includes rev-vdW-DF2's change with spin less the clean slab's, of -0.01 eV.", "SiN(CH3)2* had the program's warning on its electronic state: unconfirmed state.", "Cl* has no spin in r²SCAN+rVV10, which would make the slab a stronger magnet. Its energy includes rev-vdW-DF2's change with spin less the clean slab's, of -0.03 eV.", "Cl* had the program's warning on its electronic state: unconfirmed state.", "The top has no spin in r²SCAN+rVV10, which would make the slab a stronger magnet. Its energy includes rev-vdW-DF2's change with spin less the clean slab's, of -0.04 eV.", "The top had the program's warning on its electronic state: unconfirmed state."]}, "run_times": ["a search for a fragment's poses with the learned potential PET-MAD (101 atoms): 993 s on 16 vCPUs (AMD EPYC).", "a search for a step's saddles with the learned potential PET-MAD (101 atoms): 1,315 s on 16 vCPUs (Intel Xeon).", "rev-vdW-DF2 search for a saddle and its ends in our DFT code, with the learned potential PET-MAD choosing the steps, 2 runs (101 atoms): 1,697 to 9,446 s each on 16 vCPUs (AMD EPYC, Intel Xeon).", "rev-vdW-DF2 relaxation of a slab in our DFT code (90 atoms): 360 s on 16 vCPUs (AMD EPYC).", "rev-vdW-DF2 single point on a slab in our DFT code, with a search for lower electronic states, 4 runs (90 to 101 atoms): 38 to 9,352 s each on 16 vCPUs (AMD EPYC, Intel Xeon).", "r²SCAN+rVV10 single point on a slab in our DFT code, with a search for lower electronic states, 2 runs (90 to 101 atoms): 216 to 334 s each on 16 vCPUs (AMD EPYC, Intel Xeon).", "optB88-vdW single point on a slab in our DFT code, with a search for lower electronic states (90 atoms): 889 s on 16 vCPUs (AMD EPYC).", "RPBE single point on a slab in our DFT code, with a search for lower electronic states (90 atoms): 1,175 s on 16 vCPUs (AMD EPYC).", "searches for saddles and their ends with a learned potential, and not DFT (101 atoms): 39 s on one shared H100.", "rev-vdW-DF2 single point on a slab in our DFT code, with a search for lower electronic states (101 atoms): 599 s on 32 vCPUs (AMD EPYC).", "optB88-vdW single point on a slab in our DFT code, with a search for lower electronic states (101 atoms): 900 s on 32 vCPUs (AMD EPYC).", "RPBE single point on a slab in our DFT code, with a search for lower electronic states (101 atoms): 377 s on 32 vCPUs (AMD EPYC).", "rev-vdW-DF2 force constants of an adsorbate by finite differences in our DFT code, 2 runs (101 atoms): 1,129 to 1,419 s each on 16 vCPUs (AMD EPYC)."]}